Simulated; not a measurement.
{"formula": "Cd2P2O7", "space_group": "P-1", "property": "spin–orbit splittings at the band edges", "method": {"name": "r²SCAN with spin–orbit coupling", "program": "dft", "known_error": "In our tests on 11 semiconductors with no atom heavier than tellurium, r²SCAN's split-off energies were typically 5% under the measured ones (in Carrier and Wei, arXiv:cond-mat/0403409), while its gaps are usually too narrow, and its spin splittings have had only one test against measurement (Sakano et al., arXiv:1205.3005)."}, "notes": ["The bands, and so the gap, were made self-consistent with spin–orbit coupling, with no atom moved.", "The crystal has an inversion, which with time reversal keeps every level twofold, so no band's spins are split.", "Coordinates of k are in the reciprocal axes of the conventional cell.", "The remaining notes are on the crystal's structure and ground state.", "The gap in r²SCAN is typically 20 to 30% too narrow, by our tests."], "structure": {"cell": {"a": 6.623, "b": 6.655, "c": 6.799, "alpha": 84.23, "beta": 64.85, "gamma": 82.2}, "sites": [["Cd", "2i", 0.1182, 0.1616, 0.2511], ["Cd", "2i", 0.2746, 0.3606, 0.6613], ["P", "2i", 0.2369, 0.6598, 0.2451], ["P", "2i", 0.3616, 0.8649, 0.8096], ["O", "2i", 0.0712, 0.8355, 0.3643], ["O", "2i", 0.1008, 0.5059, 0.2157], ["O", "2i", 0.2108, 0.7432, 0.7653], ["O", "2i", 0.2578, 0.0797, 0.8855], ["O", "2i", 0.3925, 0.568, 0.3492], ["O", "2i", 0.4006, 0.1377, 0.3676], ["O", "2i", 0.4035, 0.7476, 0.0137]], "relaxed_in": "r²SCAN", "starting_structure": "a calculated one from the Materials Project"}, "values": {"r²SCAN_gap_without_the_coupling_eV": 3.56, "r²SCAN_gap_with_the_coupling_eV": 3.56, "valence_top_at": "zone-boundary point k = (0.5, 0.5, 0)", "conduction_bottom_at": "Γ", "valence_spin_splitting_meV": 0, "valence_spin_splitting_coefficient_α_eV_Å": 0, "conduction_spin_splitting_meV": 0, "conduction_spin_splitting_coefficient_α_eV_Å": 0}, "ground_state": {"method": "r²SCAN", "program": "dft", "energy_above_hull_meV_per_atom": 0, "magnetic_order": "none"}, "notes_on_the_results": {"notes": ["Without the coupling, neither edge is a threefold level that lies clear of the other bands, so no split-off energy is given."]}, "run_times": {"this_property": ["r²SCAN+SOC single point with band energies (22 atoms, 36 k-points, with a search for the band edges over many further k-points): 21 s on 16 vCPUs (AMD EPYC)."]}}